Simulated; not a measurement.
{"formula": "BaSrF4", "space_group": "I4_1/amd", "property": "lattice thermal conductivity", "of": {"temperature_K": 600}, "method": {"name": "the phonons' Boltzmann equation with three-phonon, four-phonon and isotope scattering, and wave-like tunnelling between branches, on forces from r²SCAN", "program": "The DFT code, phono3py 4.13 and FourPhonon 1.3, with our own scripts for the force constants", "known_error": "In our tests near 300 K, some in PBEsol, crystals that were too anharmonic for this method or had imaginary modes came out at 0.3 to 4 times the measured value."}, "notes": ["Ba and Sr are ordered here on sites with like surroundings, over which a real sample may mix them at random. The conductivity is the ordered model's. Scattering by disorder is left out, so the disordered alloy's may be several times lower, above all where it mixes unlike masses.", "Wavevectors q are in the reciprocal axes of the conventional cell.", "The remaining notes are on the crystal's structure and ground state.", "The gap of a halide in r²SCAN is typically 25 to 35% too narrow, by our tests."], "caution": "Some of these results are doubtful; see the notes after them.", "values": {"conductivity_W_per_m_K": null}, "structure": {"origin_choice": 2, "cell": {"a": 6.012, "c": 11.922}, "sites": [["Ba", "4a", 0, 0.75, 0.125], ["Sr", "4b", 0, 0.25, 0.375], ["F", "16f", 0.2665, 0, 0]], "relaxed_in": "r²SCAN", "starting_structure": "a calculated one from the Alexandria database"}, "ground_state": {"method": "r²SCAN", "program": "dft", "energy_above_hull_meV_per_atom": 14, "magnetic_order": "none"}, "notes_on_the_results": {"notes": ["The conductivity isn't settled, since in displacements as large as thermal motion's at 600 K the cubic forces are 30.9% of the harmonic ones, and we trust force constants of the lattice at rest only up to 30%. Its phonons' widths are on average 6.9% of their frequencies. The fitted force constants give no imaginary phonon.", "The solution itself came to 2.34 W/(m K), as a mean over directions. That and the figures below may be far off, and count as no values. In our tests, crystals that were too anharmonic mostly came out at 0.4 to 0.9 times their measured conductivities, but CuI at 4 times. The force constants were fitted to the forces in 76 randomly displaced supercells, with Born charges found by perturbation theory with r²SCAN.", "By direction, the solution came to 2.29 W/(m K) in the plane of a and b, and 2.44 along c.", "The heat capacity is 2.26 MJ/(m³ K). In displacements as large as classical thermal motion's, the cubic forces are 31% of the harmonic ones. The strongest bonds set that figure, which says little of a loosely held atom. Over all the modes, most of which carry little heat, the phonons' widths are on average 6.9% of their frequencies. Four-phonon collisions make 13% of the scattering of those that carry the heat.", "Half of the heat is carried by phonons below 49 cm⁻¹, and nine tenths below 167, in a spectrum that reaches 363. Half is carried by free paths of over 19 nm, in modes that hold 0.81% of the heat capacity. Half is carried by phonons that are faster than 2.4 km/s, and half by those that live longer than 5.4 ps. These medians follow whichever modes still carry the heat, so more scattering can raise them.", "By frequency, in steps of 25 cm⁻¹ from zero, the shares of the heat are 14, 37, 21, 10, 4, 3, 2, 3 and 3%, with 4% above 225. By branch, counted from the lowest at each wavevector, the first 6 carry 22, 26, 29, 1, 3 and 2%, and the other 30 together 17%.", "These are the 8 modes with the largest shares of the heat on this mesh of 810 wavevectors, each with its number of equivalent wavevectors, its frequency, speed and lifetime, and their joint share: branch 3 at q = (1/9, 0, 0), ×4, 30 cm⁻¹, 4.8 km/s, 32 ps, 6.8%; branch 2 at q = (1/9, 0, 1/5), ×8, 21 cm⁻¹, 2.5 km/s, 50 ps, 4.8%; branch 3 at q = (1/9, 0, 1/5), ×8, 39 cm⁻¹, 4.6 km/s, 12 ps, 3.7%; branch 3 at q = (0, 0, 1/5), ×2, 26 cm⁻¹, 4.7 km/s, 34 ps, 3.0%; branch 2 at q = (1/9, 1/9, 0), ×4, 22 cm⁻¹, 2.5 km/s, 44 ps, 2.1%; branch 2 at q = (1/9, 1/9, 1/5), ×8, 26 cm⁻¹, 2.4 km/s, 24 ps, 1.9%; branch 3 at q = (1/9, 1/9, 0), ×4, 41 cm⁻¹, 4.6 km/s, 11 ps, 1.9%; branch 1 at q = (1/9, 1/9, 1/5), ×8, 26 cm⁻¹, 2.4 km/s, 24 ps, 1.9%. The modes nearest Γ also stand for the longer waves that the mesh misses, so their shares, and those of the lowest frequencies, depend on the mesh.", "It would be 15% higher without four-phonon scattering, the same with one isotope of each element, and the same by relaxation times. Tunnelling between modes gives 17% of it, or 0.40 W/(m K), which is left out of the shares of the heat above. Our own correction for the longest sound waves, which phono3py's mesh samples poorly, gives 11% of the conductivity. In grains of 100 nm, whose walls scatter every phonon, it is 1.87 W/(m K), or 80% as much. That includes 0.40 W/(m K) of tunnelling, which was calculated again with the walls' scattering added to the modes' widths. Of the heat in those grains, tunnelling aside, half is carried below 59 cm⁻¹ and nine tenths below 195, and the lowest three branches carry 69%. With tunnelling, the conductivity within such a grain is 1.81 W/(m K) along a, 1.81 along b and 1.98 along c. Tunnelling isn't calculated again for the mean values without four-phonon scattering and with one isotope of each element, but is held at 0.40 W/(m K).", "By the fitted force constants, the lowest optical mode at Γ is 105 cm⁻¹, moving the atoms mostly perpendicular to c, with 78% of its kinetic energy on Ba and 18% on Sr; and the lowest mode of the waves that double the cell, at the zone-boundary point q = (0, 0, 1), is 66 cm⁻¹, moving the atoms mostly perpendicular to c, with 62% of its kinetic energy on Ba, 20% on F and 19% on Sr. A mode can be low because its atoms are heavy, so these shares needn't show which atom is held most loosely.", "At 600 K its phonons are strongly damped. Heat then also shifts their frequencies, which is left out, and can change the value by a third or more.", "A separate calculation of its harmonic spectrum, by frozen waves, found no imaginary mode at its own wavevectors."]}, "run_times": {"this_property": ["Drawing of randomly displaced supercells: 1 s on 4 vCPUs (AMD EPYC).", "r²SCAN single point, 56 runs: from 4 s (60 atoms, 4 k-points) to 15 s (60 atoms, 9 k-points) on 16 vCPUs (AMD EPYC), summing to 8.0 min.", "r²SCAN single point, 24 runs: from 11 s (36 atoms, 4 k-points) to 19 s (36 atoms, 2×2×2 k-mesh) on 4 vCPUs (AMD EPYC), summing to 6.0 min.", "r²SCAN DFPT permittivity and Born charges with their ground state (12 atoms, 75 k-points, further k-points of its own for the field's response): 10 s on 16 vCPUs (AMD EPYC).", "phono3py and FourPhonon, phonon Boltzmann transport with three-phonon scattering and randomly sampled four-phonon processes, after a fit of force constants to given forces (12 atoms, 810 three-phonon q-points): 3.1 min on 16 vCPUs (AMD EPYC).", "Together these used 3.4 vCPU-hours."]}}